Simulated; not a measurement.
{"formula": "RbPdIrO6", "space_group": "P312", "property": "relaxed structure and formation energy", "method": {"name": "r²SCAN", "program": "Our DFT code, and our DFT code for spin–orbit coupling, in r²SCAN's locally collinear form", "known_error": "On oxides and halides in our tests, it missed measured formation enthalpies by 0.07 eV per atom and volumes by 1% on average. Its competing phases and elements may have used any of our builds. Put on one zero, their energies agreed within 0.13 meV per atom in nine of ten, but about one magnetic run in fifty ended in another state."}, "notes": ["A learned potential took the relaxation's first steps, and DFT finished it. No distortion of lower symmetry was looked for, except any that an order of spins or orbitals brings, so the crystal may be unstable against one.", "The values with spin–orbit coupling rest on a further run, with no atom moved and the spins started along c. All the others leave it out. In our tests on six compounds, our DFT code and VASP differed by 0.01 eV per atom on average in the coupling's effect on the formation energy.", "The hull is built from a list of measured and predicted phases of these elements, in the same method. Most of those were relaxed by a learned potential and then loosely by DFT, which in a few left the potential's cell as it was.", "In our tests the cohesive energies of 22 transition metals missed by 0.4 eV per atom on average, and a compound carries its elements' errors in proportion.", "The states at the Fermi level are averaged over about 0.1 eV.", "The formation energy is relative to bcc Rb, fcc Pd (ferromagnetic in r²SCAN, unlike the real metal; the moments lower that metal by about 10 meV per Pd atom), fcc Ir and O₂ molecules.", "Our list of phases has no other structure of this formula, so none was compared.", "Without a U, r²SCAN can turn an insulating oxide or halide with moments into a metal.", "The magnetic orders were compared without spin–orbit coupling, which is strong on Ir, and can change which is lowest.", "r²SCAN can give a metal moments that are too large, or that the real one lacks, and can choose the wrong order."], "structure": {"cell": {"a": 5.208, "c": 6.264}, "sites": [["Rb", "1a", 0, 0, 0], ["Pd", "1d", "1/3", "2/3", 0.5], ["Ir", "1f", "2/3", "1/3", 0.5], ["O", "6l", 0.3862, 0.0109, 0.6692]], "relaxed_in": "r²SCAN", "before_relaxation": {"source": "a calculated one from the Alexandria database", "space_group": "P312", "cell": {"a": 5.341, "c": 6.231}, "sites": [["Rb", "1a", 0, 0, 0], ["Pd", "1d", "1/3", "2/3", 0.5], ["Ir", "1f", "2/3", "1/3", 0.5], ["O", "6l", 0.4043, 0.0117, 0.6762]]}}, "values": {"formation_energy_eV_per_atom": -0.76, "energy_above_hull_meV_per_atom": 77, "cohesive_energy_eV_per_atom": 3.98, "band_gap_eV": 0.0, "states_at_fermi_level_per_eV_per_atom": 0.35, "unenhanced_sommerfeld_coefficient_mJ_per_K2_per_mol_of_atoms": 0.83, "density_g_per_cm3": 5.42, "volume_Å3_per_atom": 16.35, "magnetic_order": "ferromagnetic", "kind_of_order_is_decided_in_this_method": null, "net_moment_μB_per_formula_unit": 2.0, "formation_energy_with_spin_orbit_eV_per_atom": -0.776, "band_gap_with_spin_orbit_eV": 0.0, "states_at_fermi_level_with_spin_orbit_per_eV_per_atom": 0.31, "dimensions_of_bonding": 3, "is_polar": false, "nearest_neighbours_Å": {"Ir–O": 1.9, "Pd–O": 1.98, "Rb–O": 2.87}, "neighbours": {"Rb": "6 O at 2.87 Å", "Pd": "6 O at 1.98 Å [PdO₆ octahedron, angles 77 to 97°]", "Ir": "6 O at 1.90 Å [IrO₆ octahedron, angles 80 to 97°]", "O": "1 Ir at 1.90 Å, 1 Pd at 1.98 Å (Ir–O–Pd 101°) and 1 Rb at 2.87 Å"}, "shortest_distances_of_other_pairs_Å": {"Pd–Ir": 3.01}, "lowest_mixture_of_other_formulas": [{"formula": "RbIr2O6", "space_group": "Fd-3m", "share_of_atoms": 0.5, "formation_energy_eV_per_atom": -1.016, "structure_is_from": "OQMD"}, {"formula": "RbPd2O4", "space_group": "P2_1/m", "share_of_atoms": 0.389, "formation_energy_eV_per_atom": -0.839, "structure_is_from": "our own calculations"}, {"formula": "O2", "space_group": "C2/m", "share_of_atoms": 0.111, "formation_energy_eV_per_atom": -0.028, "structure_is_from": "the Materials Project"}], "energy_above_that_mixture_meV_per_atom": 77}, "notes_on_the_results": {"notes": ["Through its 6 O, Pd shares edges with 3 Ir. Through its 6 O, Ir shares edges with 3 Pd. That count leaves out Rb.", "A distortion to a lower symmetry strains the crystal by up to 0.7% and shifts atoms by up to 0.02 Å, which is averaged out in the structure that is given. Before that averaging, Ir has 6 O (2 at 1.89, 2 at 1.91 and 2 at 1.92 Å).", "The spins' common axis was held where it started, and another may be lower in energy.", "With spin–orbit coupling, Ir's spin density can point many ways within each atom, and r²SCAN has no unique form for that. The run with it takes the locally collinear form, which follows the spin's direction at each point. The gap and Ir's spin can depend strongly on that choice, and on the code. The projected form, which is our DFT code's default and takes only the spin along one axis, tends to give narrower gaps, and the multicollinear form wider ones. None is known to be the most accurate. We haven't tested this form's energies or densities of states against another code."]}, "run_times": {"relaxation_and_ground_state": ["The learned potential PET-MAD, first guess at the structure, which DFT may not use (9 atoms): 12 s on 4 vCPUs (AMD EPYC).", "Our DFT code, r²SCAN single point, 17 runs: from 15 s (9 atoms, 192 k-points, light settings) to 35 s (9 atoms, 192 k-points, spin-polarised, light settings) on 4 vCPUs (Intel Xeon), summing to 7.7 min.", "Our DFT code, r²SCAN single point, 15 runs (spin-polarised): from 13 s (18 atoms, 96 k-points, light settings) to 2.2 min (36 atoms, 192 k-points) on 16 vCPUs (Intel Xeon), summing to 8.7 min.", "Our DFT code, r²SCAN relaxation, 7 runs: from 11 s (9 atoms, 294 k-points, 7 steps) to 4.3 min (36 atoms, 72 k-points, spin-polarised, 13 steps) on 16 vCPUs, summing to 8.0 min.", "Our DFT code, r²SCAN single point with band energies, 2 runs (9 atoms, 576 k-points, spin-polarised): 46 s (bands at 16 k-points) and 47 s (bands at 398 k-points) on 16 vCPUs (Intel Xeon).", "Our DFT code, r²SCAN single point (9 atoms, 180 k-points, with the density of states on a finer mesh, spin-polarised): 1.9 min on 4 vCPUs (Intel Xeon).", "Our DFT code, r²SCAN+SOC single point (9 atoms, 180 k-points, with the density of states on a finer mesh): 26 min on 4 vCPUs (Intel Xeon).", "Together these used 7.2 vCPU-hours."]}}